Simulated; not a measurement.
{"formula": "Ti11Zn9Ga4", "space_group": "Cmmm", "property": "relaxed structure and formation energy", "method": {"name": "r²SCAN", "program": "dft", "known_error": "On alloys and other crystals with few anions or none in our tests, it missed measured formation enthalpies by 0.05 eV per atom and volumes by 1.5% on average. Its competing phases and elements may have used any of our builds. Put on one zero, their energies agreed within 0.13 meV per atom in nine of ten, but about one magnetic run in fifty ended in another state."}, "notes": ["A learned potential took the relaxation's first steps, and DFT finished it. No distortion of lower symmetry was looked for, except any that an order of spins or orbitals brings, so the crystal may be unstable against one.", "The hull is built from a list of measured and predicted phases of these elements, in the same method. Most of those were relaxed by a learned potential and then loosely by DFT, which in a few left the potential's cell as it was.", "In our tests the cohesive energies of 22 transition metals missed by 0.4 eV per atom on average, and a compound carries its elements' errors in proportion.", "The states at the Fermi level are averaged over about 0.1 eV.", "A label such as Ti1 counts that element's sites, in the structure's order.", "The formation energy is relative to ω-Ti (lower in r²SCAN than its usual form), hcp Zn and α-Ga.", "Our list of phases has no other structure of this formula, so none was compared.", "r²SCAN can give a metal moments that are too large, or that the real one lacks, and can choose the wrong order."], "caution": "Some of these results are doubtful; see the notes after them.", "values": {"formation_energy_eV_per_atom": -0.321, "energy_above_hull_meV_per_atom": 64, "cohesive_energy_eV_per_atom": 3.49, "band_gap_eV": 0.0, "states_at_fermi_level_per_eV_per_atom": 0.42, "unenhanced_sommerfeld_coefficient_mJ_per_K2_per_mol_of_atoms": 1.0, "density_g_per_cm3": 6.24, "volume_Å3_per_atom": 15.46, "magnetic_order": "ferrimagnetic", "kind_of_order_is_decided_in_this_method": false, "net_moment_μB_per_formula_unit": 0.71, "dimensions_of_bonding": 3, "is_polar": false, "nearest_neighbours_Å": {"Zn–Ga": 2.55, "Ti–Ti": 2.73, "Ti–Ga": 2.77, "Ti–Zn": 2.77}, "neighbours": {"Ti1 and Ti3": "8 Zn at 2.77 to 2.78 Å and 4 Ti at 2.82 to 2.87 Å [cuboctahedron]", "Ti2": "4 Zn at 2.77 Å, 4 Ti (2 at 2.78 and 2 at 2.82 Å) and 4 Ga at 2.81 Å [cuboctahedron]", "Ti4": "4 Ga at 2.81 Å, 3 Ti (2 at 2.82 and 1 at 2.87 Å) and 6 Zn (4 at 2.85 and 2 at 2.90 Å)", "Ti5": "4 Ti (1 at 2.73, 1 at 2.78 and 2 at 2.82 Å), 2 Ga at 2.77 Å and 6 Zn (2 at 2.78, 2 at 2.79 and 2 at 2.83 Å) [cuboctahedron]", "Zn1": "4 Ga at 2.55 Å, 2 Zn at 2.82 Å and 4 Ti at 2.90 Å", "Zn2": "8 Ti (4 at 2.77 and 4 at 2.78 Å) and 4 Zn (1 at 2.80, 2 at 2.82 and 1 at 2.85 Å) [cuboctahedron]", "Zn3": "1 Ga at 2.68 Å, 8 Ti at 2.77 to 2.85 Å and 3 Zn (1 at 2.80 and 2 at 2.82 Å) [cuboctahedron]", "Ga": "2 Zn at 2.55 and 2.68 Å, 3 Ga (1 at 2.76 and 2 at 2.82 Å) and 6 Ti (2 at 2.77 and 4 at 2.81 Å)"}, "lowest_mixture_of_other_formulas": [{"formula": "TiZn2", "space_group": "P6_3/mmc", "share_of_atoms": 0.55, "formation_energy_eV_per_atom": -0.29, "structure_is_from": "the Materials Project"}, {"formula": "Ti5Ga3", "space_group": "I4/mcm", "share_of_atoms": 0.433, "formation_energy_eV_per_atom": -0.507, "structure_is_from": "the Materials Project"}, {"formula": "TiZn2Ga", "space_group": "P4/mmm", "share_of_atoms": 0.017, "formation_energy_eV_per_atom": -0.374, "structure_is_by_analogy": true}], "energy_above_that_mixture_meV_per_atom": 64}, "structure": {"cell": {"a": 15.928, "b": 16.545, "c": 2.816}, "sites": [["Ti", "2a", 0, 0, 0], ["Ti", "4g", 0.2397, 0, 0], ["Ti", "4i", 0, 0.1733, 0], ["Ti", "4i", 0, 0.3468, 0], ["Ti", "8p", 0.2445, 0.1678, 0], ["Zn", "2c", 0.5, 0, 0.5], ["Zn", "8q", 0.1201, 0.0862, 0.5], ["Zn", "8q", 0.1235, 0.2552, 0.5], ["Ga", "8q", 0.1345, 0.4167, 0.5]], "relaxed_in": "r²SCAN", "before_relaxation": {"source": "a calculated one from the Alexandria database", "space_group": "Cmmm", "cell": {"a": 15.788, "b": 16.783, "c": 2.835}, "sites": [["Ti", "2a", 0, 0, 0], ["Ti", "4g", 0.2394, 0, 0], ["Ti", "4i", 0, 0.173, 0], ["Ti", "4i", 0, 0.3465, 0], ["Ti", "8p", 0.2454, 0.1675, 0], ["Zn", "2c", 0.5, 0, 0.5], ["Zn", "8q", 0.12, 0.0862, 0.5], ["Zn", "8q", 0.1234, 0.2546, 0.5], ["Ga", "8q", 0.1355, 0.4165, 0.5]]}}, "notes_on_the_results": {"notes": ["The magnetic order is undecided, since the lowest states are too close to rank with confidence.", "In its magnetic order, a distortion shifts atoms by up to 0.02 Å, which is averaged out in the structure that is given."]}, "run_times": {"relaxation_and_ground_state": ["The learned potential PET-MAD, first guess at the structure, which DFT may not use (24 atoms): 16 s on 4 vCPUs (AMD EPYC).", "r²SCAN single point (24 atoms, 24 k-points, spin-polarised): 54 s on 4 vCPUs (Intel Xeon).", "r²SCAN single point, 97 runs: from 9 s to 7.3 min (both of those: 24 atoms, 126 k-points, spin-polarised, light settings) on 16 vCPUs, summing to 97 min.", "r²SCAN relaxation, 8 runs (spin-polarised): from 52 s (24 atoms, 112 k-points, 5 steps) to 5.2 min (48 atoms, 156 k-points, 4 steps) on 16 vCPUs (Intel Xeon), summing to 21 min.", "r²SCAN single point, 3 runs (24 atoms, spin-polarised): from 1.9 min (162 k-points, light settings) to 4.3 min (270 k-points) on 16 vCPUs (Intel Xeon), summing to 10 min.", "r²SCAN single point with band energies (24 atoms, 312 k-points, bands at 191 k-points, spin-polarised): 6.3 min on 16 vCPUs (Intel Xeon).", "Together these used 36 vCPU-hours."]}}